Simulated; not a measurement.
{"formula": "BiIn3Te6", "space_group": "P2_1/m", "property": "relaxed structure and formation energy", "method": {"name": "r²SCAN+rVV10", "program": "our DFT code", "known_error": "On crystals of molecules or chains in our tests, it missed measured formation enthalpies by 0.07 eV per atom and volumes by 3% on average. Its competing phases and elements may have used any of our builds. Put on one zero, their energies agreed within 0.13 meV per atom in nine of ten, but about one magnetic run in fifty ended in another state."}, "notes": ["A learned potential took the relaxation's first steps, and DFT finished it. No distortion of lower symmetry was looked for, except any that an order of spins or orbitals brings, so the crystal may be unstable against one.", "The values with spin–orbit coupling rest on a further run, with no atom moved. All the others leave it out. In our tests on six compounds, our DFT code and VASP differed by 0.01 eV per atom on average in the coupling's effect on the formation energy. The states at the Fermi level that it has with the coupling are averaged over about 0.1 eV.", "The hull is built from a list of measured and predicted phases of these elements, in the same method. Most of those were relaxed by a learned potential and then loosely by DFT, which in a few left the potential's cell as it was.", "Without spin–orbit coupling, which lowers free atoms of Tl, Pb, Bi and Po, the cohesive energy is too high.", "A label such as In1 counts that element's sites, in the structure's order.", "The formation energy is relative to rhombohedral Bi, fcc In and trigonal Te.", "Our list of phases has no other structure of this formula, so none was compared.", "Without spin–orbit coupling, the gap in r²SCAN+rVV10 of a compound of Pb, Bi or Po can be far wider than the real one, as it is in PbTe and Bi₂Te₃."], "caution": "Some of these results are doubtful; see the notes after them.", "structure": {"cell": {"a": 12.458, "b": 4.265, "c": 13.889, "beta": 116.92}, "sites": [["Bi", "2e", 0.2268, 0.25, 0.2398], ["In", "2e", 0.2086, 0.25, 0.9373], ["In", "2e", 0.4576, 0.25, 0.6641], ["In", "2e", 0.8454, 0.25, 0.3108], ["Te", "2e", 0.0066, 0.25, 0.7225], ["Te", "2e", 0.2067, 0.25, 0.5665], ["Te", "2e", 0.4352, 0.25, 0.1875], ["Te", "2e", 0.6366, 0.25, 0.5903], ["Te", "2e", 0.6503, 0.25, 0.1016], ["Te", "2e", 0.8723, 0.25, 0.961]], "relaxed_in": "r²SCAN+rVV10", "before_relaxation": {"source": "a calculated one from the Alexandria database", "space_group": "P2_1/m", "cell": {"a": 12.607, "b": 4.311, "c": 14.255, "beta": 115.8}, "sites": [["Bi", "2e", 0.2328, 0.25, 0.2384], ["In", "2e", 0.2023, 0.25, 0.9365], ["In", "2e", 0.4613, 0.25, 0.6745], ["In", "2e", 0.8419, 0.25, 0.3048], ["Te", "2e", 0.0074, 0.25, 0.7256], ["Te", "2e", 0.2135, 0.25, 0.5753], ["Te", "2e", 0.4366, 0.25, 0.1801], ["Te", "2e", 0.635, 0.25, 0.5958], ["Te", "2e", 0.654, 0.25, 0.1], ["Te", "2e", 0.8746, 0.25, 0.9574]]}}, "values": {"formation_energy_eV_per_atom": -0.313, "energy_above_hull_meV_per_atom": 69, "cohesive_energy_eV_per_atom": 2.86, "band_gap_eV": 0.06, "gap_is_direct": false, "least_direct_gap_eV": 0.5, "density_g_per_cm3": 6.66, "volume_Å3_per_atom": 32.9, "magnetic_order": "none", "formation_energy_with_spin_orbit_eV_per_atom": -0.296, "band_gap_with_spin_orbit_eV": 0.0, "states_at_fermi_level_with_spin_orbit_per_eV_per_atom": 0.02, "dimensions_of_bonding": 1, "is_polar": false, "nearest_neighbours_Å": {"In–Te": 2.79, "Bi–Te": 3.0}, "neighbours": {"Bi": "5 Te (1 at 3.00, 2 at 3.06 and 2 at 3.28 Å) [2 more Te at 3.83 Å]", "In1": "6 Te (5 at 2.91 to 2.97 and 1 at 3.34 Å)", "In2": "4 Te (1 at 2.79 and 3 at 2.84 Å) [InTe₄, with angles of 94, 97, 114 and 136°]", "In3": "5 Te (1 at 2.82, 2 at 2.98 and 2 at 2.99 Å) [InTe₅ square pyramid]", "Te1": "3 In (1 at 2.91 and 2 at 2.99 Å)", "Te2": "3 In (1 at 2.79 and 2 at 2.98 Å)", "Te3": "3 In (2 at 2.84 and 1 at 3.34 Å), 1 Bi at 3.00 Å and 1 Te at 3.39 Å", "Te4": "1 In at 2.84 Å and 2 Bi at 3.06 Å", "Te5": "3 In (1 at 2.82 and 2 at 2.96 Å) and 1 Te at 3.39 Å", "Te6": "2 In at 2.97 Å (92° apart) and 2 Bi at 3.28 Å"}, "shortest_distances_of_other_pairs_Å": {"In–In": 3.84}, "lowest_mixture_of_other_formulas": [{"formula": "In2Te3", "space_group": "Cc", "share_of_atoms": 0.75, "formation_energy_eV_per_atom": -0.42, "structure_is_from": "our own calculations"}, {"formula": "Bi2Te3", "space_group": "R-3m", "share_of_atoms": 0.25, "formation_energy_eV_per_atom": -0.268, "structure_is_from": "the Materials Project"}], "energy_above_that_mixture_meV_per_atom": 69}, "notes_on_the_results": {"notes": ["With a gap as narrow as this crystal's, r²SCAN+rVV10 can put the wrong valley lowest, as it does in Ge.", "Through its 5 Te, Bi shares a face with 1 In, edges with 2 Bi and 2 In, and corners with 2 In. Through its 6 Te, In1 shares a face with 1 Bi, edges with 4 In, and corners with 2 Bi and 2 In (In–Te–In 131°). Through its 4 Te, In2 shares edges with 2 Bi, and corners with 6 In (In–Te–In 97 to 131°). Through its 5 Te, In3 shares edges with 4 In, and corners with 2 In (In–Te–In 102°).", "The strongest bonds, judged by their lengths, form chains, and the shortest contact between those is Te–Te at 3.57 Å.", "No moments survive from a start with parallel spins.", "The band gap is indirect, from a point near k = (0.19, 0.21, −0.22) to a point near k = (0.23, 0, −0.11). The least direct gap lies at a point near k = (0.17, 0.18, −0.18). Here k is in the reciprocal axes of the conventional cell.", "With spin–orbit coupling any gap is at most 0.02 eV."]}, "run_times": {"relaxation_and_ground_state": ["The learned potential PET-MAD, first guess at the structure, which DFT may not use (20 atoms): 8 s on 4 vCPUs (Intel Xeon).", "Our DFT code, r²SCAN+rVV10 single point, 2 runs (20 atoms, 18 k-points, spin-polarised): 11 s (light settings) and 12 s on 16 vCPUs (AMD EPYC).", "Our DFT code, r²SCAN+rVV10 single point, 2 runs (20 atoms, 18 k-points): 14 s (light settings) and 19 s on 4 vCPUs (AMD EPYC).", "Our DFT code, r²SCAN+rVV10 relaxation, 2 runs (20 atoms): 18 s (70 k-points, 2 steps) and 40 s (32 k-points, 11 steps) on 16 vCPUs (AMD EPYC).", "Our DFT code, r²SCAN+rVV10 single point with band energies, 4 runs (20 atoms, 40 k-points): from 17 s (bands at 15 k-points) to 37 s (bands at 83 k-points) on 16 vCPUs (AMD EPYC), summing to 1.7 min.", "Our DFT code, r²SCAN+rVV10+SOC single point with band energies (20 atoms, 18 k-points, bands at 14 k-points): 39 s on 16 vCPUs (AMD EPYC).", "Our DFT code, r²SCAN+rVV10+SOC single point with density of states (20 atoms, 48 k-points, 384-point k-mesh for the density of states): 20 min on 16 vCPUs (AMD EPYC).", "Together these used 6.4 vCPU-hours."]}}